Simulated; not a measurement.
{"formula": "SrB2S4", "space_group": "P2_1/c", "property": "point defect", "of": {"defect": "Sr vacancy"}, "method": {"name": "r²SCAN supercell at one k-point, searched from several starting structures in PBEsol, corrected for its size, and set against HSE06's band edges", "program": "VASP 6.6.1, with our DFT code for the band edges and the permittivity, and pydefect 0.10.1 for the correction", "known_error": "This sort of defect wasn't checked systematically, but donors' levels deeper than 0.1 eV were 0.4 eV from measured ones on average, and anion vacancies' 0.6 eV, and localised holes were up to 0.8 eV too deep; formation energies were 0.5 eV off for Schottky and Frenkel pairs, nearly all in halides, and a like calculation of neutral oxygen vacancies was 0.8 eV off."}, "notes": ["Charges from +4 to −2 were calculated, in a supercell of 84 atoms whose images lie 10.3 Å apart. There, at one mean-value k-point, away from Γ, VASP relaxed 65 defect structures with PBEsol, and then, with r²SCAN, the best at each charge that the defect held. A relaxation stops, often at its first step in the second functional, once it is predicted to gain under 4 meV more in the first or 8 meV in the second, and that gain is counted. One that runs out of steps may have up to 50 meV left. The size correction (after Kumagai and Oba) uses a static permittivity of 8.4 to 10.9 by axis.", "At a charge of 0 or above, the vacancy's holes can bond the anions around it in many ways. So further starting structures brought those anions together, or moved one towards the empty site. The most promising new structures, if any, were also relaxed in r²SCAN, and count where it finds them clearly lower. A still lower one isn't ruled out.", "The remaining notes are on the crystal's structure and ground state.", "The gap in r²SCAN is typically 20 to 30% too narrow, by our tests."], "caution": "Some of these results are doubtful; see the notes after them.", "values": {"host_band_gap_eV": 3.83, "stable_charges": [2, 0, -1, -2], "transition_levels": [{"charges": "+2/0", "above_valence_band_eV": 0.51, "below_conduction_band_eV": 3.31}, {"charges": "0/-1", "above_valence_band_eV": null, "below_conduction_band_eV": null}, {"charges": "-1/-2", "above_valence_band_eV": 1.09, "below_conduction_band_eV": 2.73, "kind": "hole localised at the defect"}], "formation_energy_with_fermi_level_at_valence_band_top_eV": {"+2": 0.85, "+1": 1.7, "0": 1.88, "-1": 2.62, "-2": 3.71}, "formation_energy_with_fermi_level_in_mid_gap_eV": -0.12, "growth_for_these_energies": {"favours_the_defect": "most", "chemical_potentials_from_elements_at_0_K_eV": {"Sr": -4.96}, "in_equilibrium_with": ["solid BS₂"]}, "opposite_growth": {"chemical_potentials_from_elements_at_0_K_eV": {"Sr": -4.29}, "in_equilibrium_with": ["solid Sr₃B₂S₆ from the Materials Project", "solid B₆S from our own calculations"], "adds_to_formation_energy_eV": 0.67}, "unpaired_electrons": {"+2": 0, "0": 0, "-1": 1, "-2": 0}, "capture_of_a_carrier": {"charge_before": -1, "captures": "electron", "zero_phonon_line_eV": 2.73, "relaxation_energy_eV": 0.44, "mean_phonon_energy_meV": 54, "huang_rhys_factor": 8.1, "classical_barrier_to_nonradiative_capture_eV": 3.0, "emission_peak_if_radiative_eV": 2.3, "emission_width_at_300_K_eV": 0.41}}, "structure": {"cell": {"a": 6.512, "b": 14.204, "c": 6.12, "beta": 109.98}, "sites": [["Sr", "4e", 0.1889, 0.1032, 0.3043], ["B", "4e", 0.2709, 0.7278, 0.8202], ["B", "4e", 0.4657, 0.5839, 0.5689], ["S", "4e", 0.0857, 0.7389, 0.0062], ["S", "4e", 0.2673, 0.0075, 0.8563], ["S", "4e", 0.3708, 0.5998, 0.8301], ["S", "4e", 0.4724, 0.1957, 0.0609]], "relaxed_in": "r²SCAN", "starting_structure": "a measured one from the Crystallography Open Database"}, "ground_state": {"method": "r²SCAN", "program": "our DFT code", "energy_above_hull_meV_per_atom": 0, "magnetic_order": "none"}, "notes_on_the_results": {"notes": ["Aligned by the mean electrostatic potential, HSE06's valence-band top lies 0.42 eV below r²SCAN's, and its conduction-band bottom 0.27 eV above r²SCAN's, whose gap is 3.13 eV with the supercell's settings. Unless it is said below, a deep level stays put while those edges move, so its depth changes by that edge's shift.", "The level (+2/0) takes more than one electron at once (negative U), and there the charge +1 lies 0.34 eV higher. The level (0/−1) isn't settled, since if the localised hole comes out too deep, it comes out too near the valence band. The crossing (0/−2) doesn't depend on that, and lies 0.92 eV above the valence-band top. At the level (−1/−2) the hole is localised on a single S (one with 2 B and 1 Sr neighbours). Its energy is taken from the orbital that it empties, in the distorted cell with that orbital filled, since r²SCAN would spread it out, and moves with the valence-band top from r²SCAN to HSE06.", "At a charge of −2, its 9 nearest S (at first 2.97 to 3.51 Å away) move by up to 0.1 Å outwards and 0.2 Å inwards. At a charge of 0, one S atom nearby moves 1.2 Å, and then has 1 B at 1.86 Å and 1 S at 2.06 Å. At a charge of +2, one S atom nearby moves 3.1 Å, into the empty site, and then has 2 S at 2.09 Å. At a charge of −1 the defect has the localised hole. 49% of its orbital is on one S, with 24% in all on two more S nearby. The first S's 2 bonds to B, of 1.87 to 1.90 Å, lengthen by between 0.02 and 0.04 Å, and its bond to Sr, of 3.30 Å, lengthens by 0.19 Å.", "At a charge of −1 the defect can capture an electron from the conduction-band bottom, which frees 2.73 eV. The atoms then move, by 3.1 amu^½ Å in mass-weighted distance, and give 0.44 eV to phonons, so the emission peaks at 2.30 eV. Of that relaxation, 0.16 eV is the correction for the cell's size, mostly for the ions' polarisation beyond it. The motion and its forces are only those within the cell. By the forces that set off that motion, the phonons' mean energy is 54 meV, and so the Huang–Rhys factor is 8.1. That makes the band 0.36 eV wide at half its height in the cold, and 0.41 eV at 300 K. The two states' parabolas cross 3.0 eV up, which is the classical barrier to capture without light. Any error in HSE06's gap passes into these energies. Stiff modes rule the phonons' mean energy, so the Huang–Rhys factor is a lower bound. The electron is taken from its band's edge, though by this method it first traps itself in this crystal, by 0.72 eV, which would lower the zero-phonon line by as much. In our tests in GaN, this method's emission peaks were 0.15 to 0.9 eV too low.", "These numbers aren't settled, and are only for information. Counted from the valence-band top, the runs put the level (0/−1) at 0.74 eV.", "With the Fermi level less than 1.97 eV below the conduction-band bottom its energy is below zero, so it would form until it had pushed the Fermi level back.", "The charge −1 is stable by only 0.18 eV, which is within this method's error, so it may not be stable at all. Only the nearest neighbours are listed, so longer bonds may be left out. HSE06 often makes so wide a gap too narrow, by a few tenths of an eV or, in the widest, by over 2 eV, so levels may lie further from one edge or both than is given, and one just inside the true gap may be missed. The edges' error also passes into the formation energies of charged states, and of those with a shallow or localised carrier."]}, "run_times": {"this_property": ["Our DFT code, r²SCAN single point (28 atoms, 20 k-points): 17 s on 4 vCPUs (AMD EPYC).", "Our DFT code, HSE06 single point with band energies (28 atoms, 12 k-points, bands at 1 k-point): 1.8 min on 16 vCPUs (AMD EPYC).", "Our DFT code, r²SCAN single point with band energies (28 atoms, 40 k-points, bands at 4 k-points): 12 s on 16 vCPUs (AMD EPYC).", "Our DFT code, r²SCAN DFPT Γ-point phonons, permittivity and Born charges with their ground state (28 atoms, 20 k-points, 80-point k-mesh for the density and further k-points of its own for the field's response): 2.5 min on 16 vCPUs (AMD EPYC).", "pydefect, finite-size charge corrections, 52 runs: 2 to 9 s each on 4 vCPUs, summing to 2.9 min.", "Its runs, timed or not, include those on the perfect crystal, and any on an element, but not those behind its hull of competing phases."]}}